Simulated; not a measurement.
{"film": "amorphous In–Ga–Zn oxide (In:Ga:Zn = 1:1:4)", "defect": "an oxygen vacancy", "method": "Plane-wave PAW DFT in VASP 6.6.1, with the potentials In_d, Ga_d_GW, Zn, O and H, at 450 eV, in a periodic amorphous cell of about 72 metal atoms, made self-consistent at the one k-point (¼, ¼, ¼). Each run begins with a rough one in PBEsol, which in a charged cell gives a BRMIX warning, as it starts from neutral atoms. Every run is a single point at a structure that r²SCAN relaxed in our DFT code, in a cell that a learned potential had quenched. A defect's structure is a minimum from a search about one site. It needn't be the lowest there, nor its charge the stable one. The cell has one defect for about 100 O, and a uniform background cancels any charge. Its O are matched to the perfect film's by the least movement, which also names any vacant site, and a distance from the defect is from the nearest of that site and its H. r²SCAN and LAK are meta-GGAs, and HSE06 is a screened hybrid. A shift is a core electron's binding energy, as XPS sees it, less its element's mean in the perfect cell. An initial-state shift has no hole, and is that of the depth of r²SCAN's 1s level, for the metals too. A shift with the hole comes from the cost in total energy of taking an electron from one atom's O 1s, In 3d, Ga 2p or Zn 2p shell and out of the cell, while the valence electrons relax, without spin, and the atoms and the other core electrons are held. That cost less the 1s level's depth is set against its mean over eight O, or two atoms of that metal, drawn at random from the perfect cell, and the difference is added to the initial-state shift. A defect's cell is aligned with the perfect one on the levels of the half of the atoms that lie furthest from the defect. The atoms described are any hydroxyl's O, the nearest metal to any H on metal and, where electrons are trapped, the nearby metal or pair of metals whose spheres gain most s electrons in r²SCAN. Beside an H, those must also match the metals that hold the electrons in our DFT code. If that leaves no O or no metal, the most changed one is added, which is that within 4 Å whose 1s level the defect moves most, up or down. In, Ga and Zn count as bonded to O within 2.65, 2.35 and 2.5 Å, and to H within 2.45, 2.2 and 2.25, and H to O within 1.3.", "film's_making": "The film is modelled by 6 cubic, periodic and stoichiometric cells of 156 atoms, with no surface and no hydrogen of their own. A learned potential cooled each from a melt, at 10 K/ps from 1,900 to 700 K, at no pressure. 2 more of this film's cells were dropped for beginning to crystallise. r²SCAN relaxed the cells to zero pressure, though a cube keeps a shear stress of about 1 GPa, and aged them: it put a vacancy (neutral, and +2) or a proton at each O, or a hydride beside each metal atom, relaxed, undid that and relaxed again, and kept any form that was over 0.04 eV lower with no O–O or metal–metal bond. A wider search can still find lower ones. A sputtered or ALD film isn't made so, and its structure may differ.", "known_errors": "An initial-state shift can have the wrong sign beside a defect: in our first 450 or so defects, r²SCAN's hole added 0.4 to 1.0 eV at a hydroxyl, and took 0.3 to 1.0 eV from a metal with trapped electrons, 0.2 ± 0.1 from a hydride's metal and 0.1 ± 0.2 from an O beside a vacancy. Beside a charged defect that was alone, with no free carriers, the shifts would be roughly 0.2 eV higher for each positive charge and lower for each negative one, which can be 100% of them, and that isn't added. The few drawn atoms leave the zero of the shifts with a hole unsure by about 0.04 eV, or 8% of a shift of 0.5 eV. In five defects' cells, a cutoff of 600 eV or four k-points moved r²SCAN's shifts by at most 0.01 eV, or 2% of their mean size. Between gases, such shifts were within about 5% of those of PySCF with all electrons, though each metal had only two or three gases. No larger cell was tried, and no second code has repeated a film.", "lab_check": "Against hydroxyls' measured O 1s shifts in eight crystalline hydroxides and oxyhydroxides, r²SCAN's were 14% (0.16 eV) off on average, mostly too small, which passes our bar of 25%. LAK's and HSE06's were 12% off. In amorphous InGaZnO₄, ZnGa₂O₄ and ZnAl₂O₄, seven separations of O 1s from a metal's line, less the same in that metal's own oxide, were 92% (0.23 eV) off in r²SCAN, which misses that bar, though the sources themselves scatter by 0.1 to 0.3 eV. The shifts of metal–metal bonds in GaSe and InSe had the right sign and were 33% too small, but are too few for a test. No shift at a vacancy or a hydride was checked.", "series": "XPS shifts: oxygen vacancies in amorphous In–Ga–Zn oxide (In:Ga:Zn = 1:1:4)", "cell": {"name": "cell 2, site 110", "atoms_with_no_defect": "In12 Ga12 Zn48 O84", "side_Å": 12.43, "film's_density_g/cm³": 5.7}, "charge": "0", "metals_about_the_vacant_site_in_the_perfect_film": "Zn4", "atoms_within_4_Å_of_the_defect_or_described_below,_by_their_numbers_in_this_cell,_xyz_in_Å": "the vacant site: 0.00 0.00 0.00; Zn 66: -0.09 -0.59 1.56; Zn 34: 1.85 0.26 0.14; Zn 27: 0.37 -1.73 -0.78; O 115: 0.46 -2.59 1.05; O 72: 1.98 2.03 -0.80; Zn 68: -2.71 0.91 -0.98; O 87: -1.28 2.01 -1.88; O 117: -1.84 -1.37 2.02; O 142: 0.30 0.18 3.39; In 9: 0.72 2.17 -2.57; O 101: -0.95 -2.67 -1.95; O 76: 2.84 0.88 1.79; O 148: 1.72 -2.13 -2.15; O 90: 3.45 -0.55 -0.82; Zn 56: 1.55 1.70 2.97; Zn 60: -1.29 -3.26 1.48; O 119: 0.58 3.17 2.03; O 103: -2.94 2.48 0.24; O 102: -3.92 -0.28 -0.03; Zn 40: 1.92 3.42 0.57; In 7: -1.56 3.26 1.69", "about_this_form": ["A wider search in r²SCAN has since found a lower form at this site and charge.", "In r²SCAN this form's highest filled level lies 0.3 to 0.7 eV under the conduction edge. ", "The perfect film here is a lower form of the cell, to which the search for this defect led, though the drawn atoms are the first form's."], "atoms": [{"line": "O 1s of atom 115", "is": "the most changed O within 4 Å", "neighbours_(and_how_many_O_each_metal_has)": "Zn at 1.91 Å (4 O), Zn at 1.93 Å (4 O), Zn at 2.02 Å (3 O), Zn at 2.14 Å (3 O)", "from_the_defect_Å": 2.83, "in_the_perfect_film": "Zn at 1.93 Å (4 O), Zn at 1.95 Å (4 O), Zn at 2.02 Å (4 O), Zn at 2.07 Å (4 O)", "moved_from_there_Å": 0.12, "initial-state_shift_in_r²SCAN_eV": -0.25, "of_which_the_change_from_the_perfect_film_eV": -0.24, "shift_with_the_hole_eV": {"r²SCAN": -0.46, "LAK": -0.5, "HSE06": -0.54}}, {"line": "Zn 2p of atom 34", "is": "a metal with a share of the trapped electrons", "neighbours": "O at 2.01, 2.02 and 2.04 Å; nearest metal Zn at 2.55 Å", "from_the_defect_Å": 1.87, "in_the_perfect_film": "O at 1.97, 1.98, 1.98 and 2.00 Å; nearest metal Zn at 2.97 Å", "moved_from_there_Å": 0.21, "s_electrons_gained_in_r²SCAN": 0.07, "initial-state_shift_in_r²SCAN_eV": 0.6, "of_which_the_change_from_the_perfect_film_eV": 0.51, "shift_with_the_hole_eV": {"r²SCAN": -0.11, "LAK": -0.15, "HSE06": -0.2}}, {"line": "Zn 2p of atom 66", "is": "a metal with a share of the trapped electrons", "neighbours": "O at 1.97, 2.02 and 2.14 Å; nearest metal Zn at 2.55 Å", "from_the_defect_Å": 1.67, "in_the_perfect_film": "O at 1.92, 1.95, 1.97 and 2.07 Å; nearest metal Zn at 2.87 Å", "moved_from_there_Å": 0.3, "s_electrons_gained_in_r²SCAN": 0.04, "initial-state_shift_in_r²SCAN_eV": 0.74, "of_which_the_change_from_the_perfect_film_eV": 0.62, "shift_with_the_hole_eV": {"r²SCAN": 0.1, "LAK": 0.07, "HSE06": 0.04}}], "other_atoms_within_4_Å": {"columns": "the atom (and its neighbours), its distance from the defect in Å, its initial-state shift in r²SCAN, and the change in that from the perfect film, in eV", "rows": ["Zn 27 (3 O, was 4 O) 1.94 0.58 0.64", "O 72 (InZn3) 2.95 0.14 0.02", "Zn 68 (5 O, was 4 O) 3.02 0.28 0.02", "O 87 (InZn3) 3.04 0.20 -0.09", "O 117 (GaZn3) 3.05 -0.09 -0.01", "O 142 (InZn3) 3.41 -0.04 -0.18", "In 9 (5 O) 3.44 0.03 -0.03", "O 101 (GaZn3) 3.44 -0.14 0.03", "O 76 (Zn4) 3.47 -0.02 -0.15", "O 148 (Zn3) 3.48 -0.55 0.14", "O 90 (Zn4) 3.59 -0.24 -0.19", "Zn 56 (4 O) 3.75 0.12 -0.09", "Zn 60 (4 O) 3.80 -0.33 -0.17", "O 119 (InZn3) 3.81 0.06 -0.11", "O 103 (In2Zn2) 3.86 -0.16 -0.08", "O 102 (GaZn2) 3.93 0.07 0.10", "Zn 40 (4 O) 3.96 0.00 -0.05", "In 7 (5 O) 3.99 -0.15 -0.02"]}, "initial-state_shifts_in_r²SCAN_of_the_cell's_83_O": {"mean_change_from_the_perfect_film_of_the_12_within_4_Å_eV": -0.06, "greatest_eV": {"here": 1.23, "at_the_same_sites_in_the_perfect_film": 1.23}, "number_over_+0.8_eV": {"here": 2, "at_the_same_sites_in_the_perfect_film": 2}}, "mean_seconds_for_one_hole_on_16_vCPUs,_with_the_last_two_starting_from_r²SCAN's_orbitals": {"the start in PBEsol": 183, "r²SCAN": 238, "LAK": 292, "HSE06": 2110}, "run_times": ["r²SCAN ground state, with core levels and field gradients, in VASP, 2 runs (155 to 156 atoms): 457 to 546 s each on 16 vCPUs (AMD EPYC).", "single points with a core hole in r²SCAN, then LAK, then HSE06, in VASP, 3 runs (155 atoms): 2,069 to 3,740 s each on 16 vCPUs (AMD EPYC, Intel Xeon).", "LAK ground state, with core levels and field gradients, in VASP (155 atoms): 703 s on 16 vCPUs (Intel Xeon).", "HSE06 ground state, with core levels and field gradients, in VASP (155 atoms): 3,241 s on 16 vCPUs (AMD EPYC)."]}